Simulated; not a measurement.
{"formula": "MgZrO3", "space_group": "R3c", "property": "band gap under pressure", "method": {"name": "r²SCAN, from cells of slightly less and more volume with the shape and atoms relaxed, at 0 K", "program": "dft", "known_error": "In our tests of r²SCAN on nine mostly stiff crystals without moments, the gap's dE/d ln V was on average 1.0 eV from the measured one and its dE/dP 7 meV per GPa, though a soft crystal's error per GPa can be many times that."}, "notes": ["The remaining notes are on the crystal's structure and ground state.", "The gap in r²SCAN is typically 20 to 30% too narrow, by our tests."], "caution": "The crystal's structure or ground state is in some doubt; see the notes after the results.", "values": {"gap_slope_with_pressure_meV_per_GPa": 8.5, "gap_slope_with_log_volume_eV": -1.35, "least_direct_gap_slope_with_log_volume_eV": -1.31, "hydrostatic_bulk_modulus_GPa": 160}, "structure": {"cell": {"a": 5.288, "c": 14.237}, "sites": [["Mg", "6a", 0, 0, 0], ["Zr", "6a", 0, 0, 0.2119], ["O", "18b", 0.0326, 0.3642, 0.2724]], "relaxed_in": "r²SCAN", "starting_structure": "a calculated one from the Alexandria database"}, "ground_state": {"method": "r²SCAN", "program": "dft", "energy_above_hull_meV_per_atom": 48, "band_gap_eV": 5.31, "magnetic_order": "none"}, "notes_on_the_results": {"notes": ["With 2% less and more volume (steps of 0.02 in ln V), and the shape and atoms relaxed, the pressure changes by +3.30 and −3.09 GPa, which is a bulk modulus of 160 GPa. Each 1% of volume changes a by 0.28% and c by 0.43%.", "The r²SCAN gap changes by +26 meV when squeezed and by −28 meV when stretched, so dE/d ln V is −1.35 eV and dE/dP is 8.5 meV per GPa.", "The least direct gap changes by +25 meV when squeezed and by −27 meV when stretched, so its dE/d ln V is −1.31 eV and its dE/dP is 8.2 meV per GPa.", "The remaining notes are on the crystal's structure and ground state.", "Learned potentials relaxed some other structures of this formula and put them higher, and DFT didn't calculate them, so one may still be lower."]}, "run_times": {"this_property": ["r²SCAN relaxation in a fixed cell, 5 runs (10 atoms, 7×7×7 k-mesh): from 7 s (1 step) to 12 s (4 steps) on 16 vCPUs (AMD EPYC), summing to 46 s.", "r²SCAN single point with band energies, 3 runs (10 atoms, 108 k-points, bands at 42 k-points): 9 s each on 4 vCPUs (AMD EPYC), summing to 27 s.", "Together these used 14 vCPU-minutes."]}}